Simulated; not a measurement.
{"film": "amorphous InGaZnO₄", "defect": "an oxygen vacancy", "method": "Plane-wave PAW DFT in VASP 6.6.1, with the potentials In_d, Ga_d_GW, Zn, O and H, at 450 eV, in a periodic amorphous cell of about 72 metal atoms, made self-consistent at the one k-point (¼, ¼, ¼). Each run begins with a rough one in PBEsol, which in a charged cell gives a BRMIX warning, as it starts from neutral atoms. Every run is a single point at a structure that r²SCAN relaxed in our DFT code, in a cell that a learned potential had quenched. A defect's structure is a minimum from a search about one site. It needn't be the lowest there, nor its charge the stable one. The cell has one defect for about 100 O, and a uniform background cancels any charge. Its O are matched to the perfect film's by the least movement, which also names any vacant site, and a distance from the defect is from the nearest of that site and its H. The O K edge is the absorption of X-rays by one O's 1s electron, in the dipole approximation, as the mean of three polarisations. The cell is made self-consistent, without spin, with a whole 1s electron or half of one taken from that O and from the cell, in the meta-GGA r²SCAN or LAK. With that density held, the empty levels are found at four special k-points. A line's energy is its level, plus the cost in total energy of the whole hole in the same functional, plus one constant for each method, which puts crystalline ZnO's highest peak at 537.6 eV, the median of seven published spectra, which span 1.1 eV. Lines are Gaussians, 1 eV wide at half height, and there are no vibrations or excitations of a second electron. Everything is for 528 to 548 eV. The edge is where the cross-section first reaches 0.25 Mb, the mean energy is weighted by it, and a peak is a maximum that stands out by 3% of the highest. An initial-state shift is the depth of r²SCAN's 1s level with no hole, less the mean in the perfect cell. For that, the levels of the half of the atoms that lie furthest from the defect are aligned with the perfect cell's. The O is the hydroxyl's, or at a vacancy the one within 4 Å whose level the vacancy changes most, up or down. It's compared with the O at the same site of the perfect film. A film's spectrum would be the mean over all its O. In, Ga and Zn count as bonded to O within 2.65, 2.35 and 2.5 Å, and to H within 2.45, 2.2 and 2.25, and H to O within 1.3.", "film's_making": "The film is modelled by 8 cubic, periodic and stoichiometric cells of 168 atoms, with no surface and no hydrogen of their own. A learned potential cooled each from a melt, at 10 K/ps from 1,900 to 700 K, at no pressure. r²SCAN relaxed the cells to zero pressure, though a cube keeps a shear stress of about 1 GPa, and aged them: it put a vacancy (neutral, and +2) or a proton at each O, or a hydride beside each metal atom, relaxed, undid that and relaxed again, and kept any form that was over 0.04 eV lower with no O–O or metal–metal bond. A wider search can still find lower ones. A sputtered or ALD film isn't made so, and its structure may differ.", "known_errors": "At three sites in r²SCAN with a whole hole, a 3×3×3 mesh in place of the four k-points changed the cross-section by 1% on average, and moved the edge and peaks by at most 0.1 eV, though a faint peak can come or go. No larger cell was tried, and no second code has repeated a spectrum.", "lab_check": "Six measured peaks of crystalline β-Ga₂O₃, In₂O₃ and Mg(OH)₂ were compared with our nearest ones. On the scale that we had fixed beforehand, from the highest peaks of ZnO and MgO, r²SCAN's with a whole hole were 1.0 eV off on average, or 30% of the peaks' spacing, which misses our bar of 15%. That matched different peaks of MgO, so after seeing the spectra we set the scale here on ZnO alone. On it the miss is 0.5 eV (15%) with a whole hole in either functional, which is no fresh test. Half a hole does as well on the oxides, but gives no separate first peak in the hydroxide. The heights weren't checked, and we found no measured spectrum of a film like these or of a defect.", "series": "O K edges: oxygen vacancies in amorphous InGaZnO₄", "cell": {"name": "cell 3, site 110", "atoms_with_no_defect": "In24 Ga24 Zn24 O96", "side_Å": 12.92, "film's_density_g/cm³": 5.84}, "charge": "0", "metals_about_the_vacant_site_in_the_perfect_film": "In2Zn", "atoms_within_4_Å_of_the_defect_or_described_below,_by_their_numbers_in_this_cell,_xyz_in_Å": "the vacant site: 0.00 0.00 0.00; In 4: -0.74 -1.24 -0.96; In 6: -0.87 -0.37 1.72; Zn 62: 1.38 1.91 -1.02; O 166: -0.31 2.27 -1.79; O 103: 1.27 2.68 0.65; O 142: -1.29 -2.59 1.00; O 77: -0.09 -0.67 -3.05; O 105: -0.19 1.42 2.86; O 87: 2.36 0.03 2.28; O 120: -1.86 2.60 0.90; Ga 47: -0.23 2.88 1.74; O 157: -2.89 0.10 2.00; O 84: -0.11 -3.21 -1.46; Ga 37: -1.75 3.09 -0.85; O 154: -2.45 -1.68 -2.16; O 148: -0.20 -1.37 3.44; O 117: 2.35 -2.97 -0.29; O 127: 2.81 1.45 -2.13; In 10: -0.89 1.35 -3.52; In 18: 0.39 -3.84 0.54", "O": "atom 142", "is": "the most changed O within 4 Å", "neighbours_(and_how_many_O_each_metal_has)": "Ga at 1.85 Å (4 O), In at 2.15 Å (6 O), In at 2.37 Å (4 O), In at 2.44 Å (4 O)", "from_the_defect_Å": 3.06, "in_the_perfect_film": "Ga at 1.90 Å (4 O), In at 2.24 Å (5 O), In at 2.25 Å (6 O), In at 2.37 Å (5 O)", "moved_from_there_Å": 0.24, "initial-state_shift_in_r²SCAN_eV": -0.39, "of_which_the_change_from_the_perfect_film_eV": -0.51, "absorption_in_the_perfect_film": {"cross-section_in_Mb_at_every_0.5_eV_from_528_eV": {"r²SCAN, whole hole": "0.00 0.00 0.00 0.00 0.00 0.01 0.03 0.11 0.29 0.62 0.99 1.14 1.08 0.97 0.72 0.57 0.59 0.69 0.79 0.82 0.78 0.77 0.75 0.67 0.65 0.63 0.50 0.36 0.29 0.29 0.29 0.26 0.26 0.27 0.29 0.31 0.33 0.31 0.30 0.29 0.29", "r²SCAN, half a hole": "0.00 0.00 0.00 0.00 0.01 0.03 0.07 0.17 0.34 0.59 0.88 1.05 1.13 1.03 0.81 0.66 0.70 0.84 0.94 0.96 0.96 1.01 0.96 0.92 0.94 0.81 0.60 0.46 0.40 0.39 0.35 0.33 0.33 0.33 0.35 0.37 0.36 0.34 0.33 0.32 0.32", "LAK, whole hole": "0.00 0.00 0.00 0.00 0.00 0.01 0.04 0.12 0.32 0.65 0.97 1.07 1.05 0.94 0.70 0.58 0.62 0.69 0.75 0.76 0.74 0.75 0.72 0.64 0.62 0.60 0.49 0.36 0.29 0.28 0.28 0.26 0.26 0.27 0.29 0.30 0.32 0.31 0.29 0.28 0.28"}, "peaks_in_eV_(and_Mb)": {"r²SCAN, whole hole": "533.5 (1.14), 537.3 (0.83), 546.0 (0.33)", "r²SCAN, half a hole": "534.0 (1.13), 538.5 (1.01), 545.6 (0.37)", "LAK, whole hole": "533.5 (1.07), 537.3 (0.77), 546.0 (0.32)"}, "edge_eV": {"r²SCAN, whole hole": 531.92, "r²SCAN, half a hole": 531.77, "LAK, whole hole": 531.86}, "mean_energy_eV": {"r²SCAN, whole hole": 538.12, "r²SCAN, half a hole": 538.35, "LAK, whole hole": 538.09}}, "absorption_with_the_defect": {"cross-section_in_Mb_at_every_0.5_eV_from_528_eV": {"r²SCAN, whole hole": "0.00 0.00 0.00 0.00 0.03 0.08 0.18 0.34 0.49 0.58 0.61 0.74 0.88 0.80 0.69 0.70 0.83 0.93 0.90 0.79 0.70 0.65 0.63 0.65 0.65 0.54 0.39 0.31 0.28 0.26 0.26 0.28 0.32 0.35 0.35 0.34 0.34 0.33 0.31 0.30 0.30", "r²SCAN, half a hole": "0.00 0.00 0.01 0.04 0.08 0.15 0.26 0.39 0.48 0.52 0.60 0.76 0.86 0.82 0.73 0.78 0.93 1.05 1.05 0.98 0.91 0.86 0.86 0.91 0.86 0.65 0.49 0.41 0.35 0.31 0.32 0.36 0.40 0.41 0.40 0.39 0.38 0.35 0.33 0.32 0.35", "LAK, whole hole": "0.00 0.00 0.00 0.01 0.03 0.09 0.20 0.35 0.49 0.54 0.59 0.77 0.87 0.75 0.67 0.71 0.81 0.87 0.85 0.77 0.68 0.63 0.60 0.63 0.62 0.51 0.37 0.30 0.28 0.26 0.25 0.28 0.32 0.35 0.34 0.33 0.33 0.31 0.29 0.28 0.30"}, "peaks_in_eV_(and_Mb)": {"r²SCAN, whole hole": "534.0 (0.88), 536.6 (0.93), 539.7 (0.66), 544.8 (0.36)", "r²SCAN, half a hole": "534.1 (0.86), 536.7 (1.06), 539.6 (0.92), 544.4 (0.41)", "LAK, whole hole": "533.9 (0.87), 536.6 (0.87), 539.7 (0.63), 544.6 (0.35)"}, "edge_eV": {"r²SCAN, whole hole": 531.23, "r²SCAN, half a hole": 530.94, "LAK, whole hole": 531.18}, "mean_energy_eV": {"r²SCAN, whole hole": 538.14, "r²SCAN, half a hole": 538.29, "LAK, whole hole": 538.1}}, "change_from_the_perfect_film_eV": {"edge": {"r²SCAN, whole hole": -0.69, "r²SCAN, half a hole": -0.83, "LAK, whole hole": -0.68}, "mean energy": {"r²SCAN, whole hole": 0.03, "r²SCAN, half a hole": -0.06, "LAK, whole hole": 0.01}}, "run_times": ["r²SCAN ground state, with core levels and field gradients, in VASP, 2 runs (167 to 168 atoms): 440 to 738 s each on 16 vCPUs (AMD EPYC).", "r²SCAN single point with a core hole, and its absorption at that density, in VASP, 2 runs (167 to 168 atoms): 1,860 to 2,785 s each on 16 vCPUs (AMD EPYC).", "r²SCAN single point with half a core hole, and its absorption at that density, in VASP, 2 runs (167 to 168 atoms): 2,485 to 2,505 s each on 16 vCPUs (AMD EPYC).", "LAK single point with a core hole, and its absorption at that density, in VASP, 2 runs (167 to 168 atoms): 1,914 to 2,118 s each on 16 vCPUs (AMD EPYC).", "LAK ground state, with core levels and field gradients, in VASP, 2 runs (167 to 168 atoms): 636 to 771 s each on 16 vCPUs (AMD EPYC, Intel Xeon)."]}